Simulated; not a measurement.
{"material": "amorphous Ta₀.₉Al₀.₁O₂.₀₆N₀.₂₃ on 4H-SiC", "family": "amorphous insulators on GaN and silicon carbide", "design": {"channel": "4H-SiC", "host": "Ta", "guest": "Al", "share": 0.1, "nitrogen": 0.1}, "what": "one periodic stack of amorphous Ta₀.₉Al₀.₁O₂.₀₆N₀.₂₃ and 4H-SiC(0001), with two interfaces", "formula": "Al3Ta27C120H24N8O72Si120", "method": "Quenched from the melt with the learned potential PET-MAD, and partly relaxed in r²SCAN with the channel's inner planes held. The barriers use this stack's line-up, HSE06 edges for the channel, and dielectric-dependent PBE0 edges for the vibrating glass. The channel is two mirrored halves, whose backs are capped with hydrogen and face each other across a gap.", "check_against_measurements": {"summary": "Barriers for holes were compared with 18 photoemission values from three groups, mostly of simple oxides on GaN. A change of insulator within one group's values was 0.63 eV off, against 1.03 eV for predicting no change, but among the metal oxides alone it was hardly better than predicting no change. Barriers for electrons failed the same check (1.6 eV off, no better than no change), and oxynitrides, the interface's own dipole and the other properties are unchecked.", "properties": {"barrier for holes": {"bar": "missed, with an error in a change of 0.63 eV, where 0.5 was allowed and predicting no change gives 1.03", "least_change_taken_as_resolved": "0.65 eV"}}, "failed": {"barrier for electrons": "an error in a change of 1.63 eV, against a bar of 0.50 and 1.60 for predicting no change"}}, "known_limit": "Against 12 measured cases on GaN and SiC, ten of this method's conduction edges were within about 0.8 eV, as often high as low. MgO's was about 3 eV too low, and that of an oxide of Al and Ti 1.5 eV too high. So a change in the barrier for electrons between insulators was no better than predicting none.", "caveats": ["By our own rule, a cell is partly crystallised if its cations' strongest Bragg peak is over half a perfect crystal's. Glassy ones have 0.15 to 0.4 of it, and some lie between.", "The hybrid's gaps of these glasses can miss those of real films by about 2 eV either way. Silica's is 9.9 eV against a measured 8.9 (Afanas'ev and Stesmans, 2000), and MgO's barriers on GaN are 2.3 eV for holes and 0.1 for electrons, against a measured 1.2 and 2.8 (Supardan and colleagues, 2019)."], "quench_ps": 13.8, "partly_crystallised": false, "strongest_bragg_peak_of_the_cations": 0.34, "barriers_ev": {"electrons": -0.278, "holes": 2.104}, "r2scan_gap_at_one_k_point_ev": 1.321, "largest_force_left_ev_angstrom": 0.047, "structure_from_learned_potential": {"lattice_angstrom": [[9.228, 5.328, 0.0], [-9.228, 5.328, 0.0], [0.0, 0.0, 45.478]], "sites_fractional": [["Si", 0.0021, 0.5034, 0.6037], ["Si", 0.1717, 0.8383, 0.6034], ["Si", 0.0033, 0.0038, 0.6037], ["Si", 0.1673, 0.3377, 0.6032], ["Si", 0.3359, 0.6683, 0.6027], ["Si", 0.3361, 0.1699, 0.6021], ["Si", 0.5001, 0.5015, 0.6024], ["Si", 0.6655, 0.8355, 0.6017], ["Si", 0.5038, 0.0008, 0.6037], ["Si", 0.6671, 0.3379, 0.6024], ["Si", 0.8328, 0.6693, 0.6028], ["Si", 0.8378, 0.173, 0.6042], ["C", 0.1694, 0.6706, 0.5895], ["C", 0.3382, 0.0037, 0.589], ["C", 0.1684, 0.1697, 0.5892], ["C", 0.3343, 0.5018, 0.5885], ["C", 0.5005, 0.8358, 0.5883], ["C", 0.5004, 0.3361, 0.588], ["C", 0.6663, 0.6686, 0.5886], ["C", 0.8351, 0.0033, 0.5896], ["C", 0.6687, 0.1691, 0.59], ["C", 0.8347, 0.5037, 0.5891], ["C", 0.0024, 0.8357, 0.5895], ["C", 0.0015, 0.3362, 0.5886], ["Si", 0.1669, 0.6672, 0.5478], ["Si", 0.3344, 0.0005, 0.5475], ["Si", 0.1666, 0.1671, 0.5476], ["Si", 0.3331, 0.5, 0.5473], ["Si", 0.4998, 0.8338, 0.5472], ["Si", 0.4998, 0.3338, 0.547], ["Si", 0.6664, 0.6667, 0.5472], ["Si", 0.834, 0.001, 0.5478], ["Si", 0.6671, 0.1669, 0.5479], ["Si", 0.8337, 0.5007, 0.5476], ["Si", 0.0005, 0.8337, 0.5477], ["Si", 0.0002, 0.3336, 0.5476], ["C", 0.1667, 0.5, 0.5335], ["C", 0.3333, 0.8333, 0.5335], ["C", 0.1667, 1.0, 0.5335], ["C", 0.3333, 0.3333, 0.5335], ["C", 0.5, 0.6667, 0.5335], ["C", 0.5, 0.1667, 0.5335], ["C", 0.6667, 0.5, 0.5335], ["C", 0.8333, 0.8333, 0.5335], ["C", 0.6667, 1.0, 0.5335], ["C", 0.8333, 0.3333, 0.5335], ["C", 0.0, 0.6667, 0.5335], ["C", 0.0, 0.1667, 0.5335], ["Si", 0.1667, 0.5, 0.4919], ["Si", 0.3333, 0.8333, 0.4919], ["Si", 0.1667, 1.0, 0.4919], ["Si", 0.3333, 0.3333, 0.4919], ["Si", 0.5, 0.6667, 0.4919], ["Si", 0.5, 0.1667, 0.4919], ["Si", 0.6667, 0.5, 0.4919], ["Si", 0.8333, 0.8333, 0.4919], ["Si", 0.6667, 1.0, 0.4919], ["Si", 0.8333, 0.3333, 0.4919], ["Si", 0.0, 0.6667, 0.4919], ["Si", 0.0, 0.1667, 0.4919], ["C", 0.1667, 0.6667, 0.478], ["C", 0.3333, 0.0, 0.478], ["C", 0.1667, 0.1667, 0.478], ["C", 0.3333, 0.5, 0.478], ["C", 0.5, 0.8333, 0.478], ["C", 0.5, 0.3333, 0.478], ["C", 0.6667, 0.6667, 0.478], ["C", 0.8333, 0.0, 0.478], ["C", 0.6667, 0.1667, 0.478], ["C", 0.8333, 0.5, 0.478], ["C", 0.0, 0.8333, 0.478], ["C", 0.0, 0.3333, 0.478], ["Si", 0.1667, 0.6667, 0.4365], ["Si", 0.3333, 0.0, 0.4365], ["Si", 0.1667, 0.1667, 0.4365], ["Si", 0.3333, 0.5, 0.4365], ["Si", 0.5, 0.8333, 0.4365], ["Si", 0.5, 0.3333, 0.4365], ["Si", 0.6667, 0.6667, 0.4365], ["Si", 0.8333, 0.0, 0.4365], ["Si", 0.6667, 0.1667, 0.4365], ["Si", 0.8333, 0.5, 0.4365], ["Si", 0.0, 0.8333, 0.4365], ["Si", 0.0, 0.3333, 0.4365], ["C", 1.0, 0.5, 0.4228], ["C", 0.1667, 0.8333, 0.4228], ["C", 0.0, 0.0, 0.4228], ["C", 0.1667, 0.3333, 0.4228], ["C", 0.3333, 0.6667, 0.4228], ["C", 0.3333, 0.1667, 0.4228], ["C", 0.5, 0.5, 0.4228], ["C", 0.6667, 0.8333, 0.4228], ["C", 0.5, 1.0, 0.4228], ["C", 0.6667, 0.3333, 0.4228], ["C", 0.8333, 0.6667, 0.4228], ["C", 0.8333, 0.1667, 0.4228], ["Si", 1.0, 0.5, 0.3811], ["Si", 0.1667, 0.8333, 0.3811], ["Si", 0.0, 0.0, 0.3811], ["Si", 0.1667, 0.3333, 0.3811], ["Si", 0.3333, 0.6667, 0.3811], ["Si", 0.3333, 0.1667, 0.3811], ["Si", 0.5, 0.5, 0.3811], ["Si", 0.6667, 0.8333, 0.3811], ["Si", 0.5, 1.0, 0.3811], ["Si", 0.6667, 0.3333, 0.3811], ["Si", 0.8333, 0.6667, 0.3811], ["Si", 0.8333, 0.1667, 0.3811], ["C", 0.1667, 0.6667, 0.3673], ["C", 0.3333, 0.0, 0.3673], ["C", 0.1667, 0.1667, 0.3673], ["C", 0.3333, 0.5, 0.3673], ["C", 0.5, 0.8333, 0.3673], ["C", 0.5, 0.3333, 0.3673], ["C", 0.6667, 0.6667, 0.3673], ["C", 0.8333, 0.0, 0.3673], ["C", 0.6667, 0.1667, 0.3673], ["C", 0.8333, 0.5, 0.3673], ["C", 0.0, 0.8333, 0.3673], ["C", 0.0, 0.3333, 0.3673], ["H", 0.1667, 0.6667, 0.3437], ["H", 0.3333, 0.0, 0.3437], ["H", 0.1667, 0.1667, 0.3437], ["H", 0.3333, 0.5, 0.3437], ["H", 0.5, 0.8333, 0.3437], ["H", 0.5, 0.3333, 0.3437], ["H", 0.6667, 0.6667, 0.3437], ["H", 0.8333, 0.0, 0.3437], ["H", 0.6667, 0.1667, 0.3437], ["H", 0.8333, 0.5, 0.3437], ["H", 0.0, 0.8333, 0.3437], ["H", 0.0, 0.3333, 0.3437], ["Si", 0.0004, 0.4995, 0.001], ["Si", 0.1675, 0.8353, 0.001], ["Si", 0.9994, 0.9961, 0.0002], ["Si", 0.1668, 0.3321, 0.0013], ["Si", 0.3312, 0.6634, 0.0], ["Si", 0.3332, 0.1652, 0.0008], ["Si", 0.5014, 0.5042, 0.9991], ["Si", 0.6647, 0.8339, 0.9998], ["Si", 0.4985, 0.0031, 0.0002], ["Si", 0.6646, 0.3346, 0.9992], ["Si", 0.8304, 0.6648, 0.0001], ["Si", 0.8313, 0.1644, 0.0018], ["C", 0.167, 0.6664, 0.0137], ["C", 0.3336, 0.0008, 0.0151], ["C", 0.1659, 0.1651, 0.0138], ["C", 0.3342, 0.4996, 0.014], ["C", 0.4969, 0.8335, 0.0131], ["C", 0.4989, 0.3357, 0.0132], ["C", 0.6659, 0.6678, 0.014], ["C", 0.8327, 0.9984, 0.0137], ["C", 0.6663, 0.1687, 0.0139], ["C", 0.8327, 0.4987, 0.0133], ["C", 0.9976, 0.8299, 0.0142], ["C", 0.999, 0.3319, 0.0142], ["Si", 0.1671, 0.6668, 0.0554], ["Si", 0.3336, 0.0002, 0.0559], ["Si", 0.1667, 0.1663, 0.0554], ["Si", 0.3341, 0.5001, 0.0555], ["Si", 0.4991, 0.8332, 0.055], ["Si", 0.4999, 0.3341, 0.0551], ["Si", 0.6665, 0.6668, 0.0553], ["Si", 0.8332, 0.9993, 0.0554], ["Si", 0.6664, 0.1673, 0.0554], ["Si", 0.8331, 0.4997, 0.0552], ["Si", 0.9992, 0.8325, 0.0554], ["Si", 0.9996, 0.333, 0.0557], ["C", 0.1667, 0.5, 0.0691], ["C", 0.3333, 0.8333, 0.0691], ["C", 0.1667, 1.0, 0.0691], ["C", 0.3333, 0.3333, 0.0691], ["C", 0.5, 0.6667, 0.0691], ["C", 0.5, 0.1667, 0.0691], ["C", 0.6667, 0.5, 0.0691], ["C", 0.8333, 0.8333, 0.0691], ["C", 0.6667, 1.0, 0.0691], ["C", 0.8333, 0.3333, 0.0691], ["C", 0.0, 0.6667, 0.0691], ["C", 0.0, 0.1667, 0.0691], ["Si", 0.1667, 0.5, 0.1107], ["Si", 0.3333, 0.8333, 0.1107], ["Si", 0.1667, 1.0, 0.1107], ["Si", 0.3333, 0.3333, 0.1107], ["Si", 0.5, 0.6667, 0.1107], ["Si", 0.5, 0.1667, 0.1107], ["Si", 0.6667, 0.5, 0.1107], ["Si", 0.8333, 0.8333, 0.1107], ["Si", 0.6667, 1.0, 0.1107], ["Si", 0.8333, 0.3333, 0.1107], ["Si", 0.0, 0.6667, 0.1107], ["Si", 0.0, 0.1667, 0.1107], ["C", 0.1667, 0.6667, 0.1246], ["C", 0.3333, 0.0, 0.1246], ["C", 0.1667, 0.1667, 0.1246], ["C", 0.3333, 0.5, 0.1246], ["C", 0.5, 0.8333, 0.1246], ["C", 0.5, 0.3333, 0.1246], ["C", 0.6667, 0.6667, 0.1246], ["C", 0.8333, 0.0, 0.1246], ["C", 0.6667, 0.1667, 0.1246], ["C", 0.8333, 0.5, 0.1246], ["C", 0.0, 0.8333, 0.1246], ["C", 0.0, 0.3333, 0.1246], ["Si", 0.1667, 0.6667, 0.1661], ["Si", 0.3333, 0.0, 0.1661], ["Si", 0.1667, 0.1667, 0.1661], ["Si", 0.3333, 0.5, 0.1661], ["Si", 0.5, 0.8333, 0.1661], ["Si", 0.5, 0.3333, 0.1661], ["Si", 0.6667, 0.6667, 0.1661], ["Si", 0.8333, 0.0, 0.1661], ["Si", 0.6667, 0.1667, 0.1661], ["Si", 0.8333, 0.5, 0.1661], ["Si", 0.0, 0.8333, 0.1661], ["Si", 0.0, 0.3333, 0.1661], ["C", 1.0, 0.5, 0.1798], ["C", 0.1667, 0.8333, 0.1798], ["C", 0.0, 0.0, 0.1798], ["C", 0.1667, 0.3333, 0.1798], ["C", 0.3333, 0.6667, 0.1798], ["C", 0.3333, 0.1667, 0.1798], ["C", 0.5, 0.5, 0.1798], ["C", 0.6667, 0.8333, 0.1798], ["C", 0.5, 1.0, 0.1798], ["C", 0.6667, 0.3333, 0.1798], ["C", 0.8333, 0.6667, 0.1798], ["C", 0.8333, 0.1667, 0.1798], ["Si", 1.0, 0.5, 0.2215], ["Si", 0.1667, 0.8333, 0.2215], ["Si", 0.0, 0.0, 0.2215], ["Si", 0.1667, 0.3333, 0.2215], ["Si", 0.3333, 0.6667, 0.2215], ["Si", 0.3333, 0.1667, 0.2215], ["Si", 0.5, 0.5, 0.2215], ["Si", 0.6667, 0.8333, 0.2215], ["Si", 0.5, 1.0, 0.2215], ["Si", 0.6667, 0.3333, 0.2215], ["Si", 0.8333, 0.6667, 0.2215], ["Si", 0.8333, 0.1667, 0.2215], ["C", 0.1667, 0.6667, 0.2353], ["C", 0.3333, 0.0, 0.2353], ["C", 0.1667, 0.1667, 0.2353], ["C", 0.3333, 0.5, 0.2353], ["C", 0.5, 0.8333, 0.2353], ["C", 0.5, 0.3333, 0.2353], ["C", 0.6667, 0.6667, 0.2353], ["C", 0.8333, 0.0, 0.2353], ["C", 0.6667, 0.1667, 0.2353], ["C", 0.8333, 0.5, 0.2353], ["C", 0.0, 0.8333, 0.2353], ["C", 0.0, 0.3333, 0.2353], ["H", 0.1667, 0.6667, 0.2589], ["H", 0.3333, 0.0, 0.2589], ["H", 0.1667, 0.1667, 0.2589], ["H", 0.3333, 0.5, 0.2589], ["H", 0.5, 0.8333, 0.2589], ["H", 0.5, 0.3333, 0.2589], ["H", 0.6667, 0.6667, 0.2589], ["H", 0.8333, 0.0, 0.2589], ["H", 0.6667, 0.1667, 0.2589], ["H", 0.8333, 0.5, 0.2589], ["H", 0.0, 0.8333, 0.2589], ["H", 0.0, 0.3333, 0.2589], ["O", 0.798, 0.9205, 0.7453], ["O", 0.1737, 0.8504, 0.9659], ["Ta", 0.3509, 0.6244, 0.8818], ["Ta", 0.1415, 0.4701, 0.9387], ["Ta", 0.8577, 0.8426, 0.6635], ["Al", 0.0139, 0.6514, 0.9017], ["O", 0.7421, 0.8949, 0.6864], ["Ta", 0.0629, 0.2772, 0.7759], ["O", 0.5128, 0.4574, 0.8031], ["O", 0.5333, 0.9482, 0.8206], ["O", 0.1845, 0.0076, 0.8376], ["Ta", 0.974, 0.3514, 0.6661], ["O", 0.5042, 0.0294, 0.9646], ["O", 0.478, 0.3292, 0.9145], ["O", 0.0144, 0.676, 0.8629], ["O", 0.9622, 0.1983, 0.7413], ["O", 0.468, 0.7476, 0.9125], ["O", 0.8416, 0.0366, 0.844], ["N", 0.1713, 0.5008, 0.692], ["O", 0.1652, 0.3448, 0.9655], ["Ta", 0.1671, 0.5925, 0.7273], ["O", 0.5146, 0.5299, 0.9622], ["O", 0.3592, 0.1298, 0.7864], ["N", 0.3481, 0.3502, 0.6847], ["O", 0.3291, 0.0196, 0.9167], ["N", 0.2366, 0.8225, 0.7981], ["O", 0.3743, 0.8678, 0.6886], ["O", 0.2874, 0.4563, 0.9096], ["O", 0.2342, 0.639, 0.8532], ["O", 0.3399, 0.1701, 0.6386], ["Ta", 0.4281, 0.3167, 0.7726], ["O", 0.3529, 0.6647, 0.6383], ["O", 0.5937, 0.9631, 0.7683], ["Al", 0.2936, 0.2913, 0.9004], ["O", 0.8095, 0.6426, 0.9643], ["O", 0.6727, 0.4729, 0.6943], ["Al", 0.5083, 0.6868, 0.9454], ["O", 0.1643, 0.1417, 0.9194], ["O", 0.4939, 0.4921, 0.6388], ["N", 0.9387, 0.8158, 0.6978], ["O", 0.9153, 0.8705, 0.8667], ["O", 0.7871, 0.9761, 0.9065], ["O", 0.0299, 0.8124, 0.9146], ["Ta", 0.3281, 0.5097, 0.6676], ["O", 0.8459, 0.1859, 0.6402], ["O", 0.3958, 0.5038, 0.8568], ["Ta", 0.7258, 0.808, 0.8829], ["O", 0.8894, 0.5425, 0.8167], ["O", 0.823, 0.1522, 0.9653], ["O", 0.9849, 0.3085, 0.9183], ["O", 0.1955, 0.8616, 0.639], ["O", 0.0085, 0.9874, 0.9648], ["O", 0.3332, 0.7523, 0.7462], ["O", 0.7894, 0.619, 0.7469], ["O", 0.0782, 0.9196, 0.7577], ["O", 0.8337, 0.5218, 0.9124], ["Ta", 0.7765, 0.4406, 0.7253], ["O", 0.8218, 0.6821, 0.6386], ["O", 0.5639, 0.3576, 0.7451], ["Ta", 0.3334, 0.9928, 0.6679], ["O", 0.553, 0.7633, 0.8608], ["O", 0.6683, 0.6695, 0.9124], ["Ta", 0.1581, 0.1755, 0.669], ["O", 0.649, 0.8297, 0.9643], ["Ta", 0.7486, 0.0856, 0.7404], ["Ta", 0.0552, 0.0744, 0.8444], ["O", 0.7487, 0.2685, 0.7457], ["Ta", 0.0394, 0.5107, 0.8364], ["Ta", 0.4025, 0.8188, 0.7851], ["O", 0.5033, 0.9863, 0.6405], ["O", 0.2569, 0.3095, 0.7626], ["Ta", 0.1428, 0.9728, 0.9371], ["O", 0.478, 0.6853, 0.6877], ["N", 0.9989, 0.4942, 0.6404], ["Ta", 0.527, 0.3531, 0.6679], ["O", 0.8506, 0.3673, 0.6947], ["O", 0.3934, 0.6508, 0.8022], ["O", 0.6555, 0.1658, 0.9145], ["O", 0.6612, 0.8376, 0.6378], ["O", 0.0194, 0.1919, 0.688], ["N", 0.6476, 0.342, 0.9614], ["N", 0.0087, 0.0074, 0.6417], ["Ta", 0.8866, 0.6938, 0.8368], ["O", 0.9471, 0.387, 0.8641], ["O", 0.0202, 0.4989, 0.9648], ["Ta", 0.489, 0.1591, 0.9365], ["Ta", 0.7172, 0.986, 0.8109], ["O", 0.0707, 0.3954, 0.8096], ["Ta", 0.895, 0.8169, 0.7372], ["Ta", 0.1729, 0.9543, 0.7951], ["O", 0.2095, 0.04, 0.6883], ["Ta", 0.5231, 0.6142, 0.8248], ["O", 0.8452, 0.1497, 0.7888], ["O", 0.1394, 0.4663, 0.7569], ["O", 0.3301, 0.6405, 0.9632], ["O", 0.6948, 0.6313, 0.8504], ["O", 0.6789, 0.7919, 0.8072], ["O", 0.6503, 0.3463, 0.6376], ["Ta", 0.8095, 0.1444, 0.925], ["O", 0.9613, 0.8391, 0.8093], ["O", 0.0856, 0.1427, 0.8051], ["N", 0.1707, 0.343, 0.6412], ["O", 0.4929, 0.1756, 0.6831], ["Ta", 0.6828, 0.5024, 0.936], ["O", 0.3355, 0.1526, 0.9648], ["O", 0.178, 0.2277, 0.8672], ["Ta", 0.562, 0.8747, 0.6734], ["O", 0.1603, 0.6134, 0.9093], ["O", 0.9897, 0.5829, 0.7301], ["O", 0.6426, 0.0278, 0.7061]]}, "structure_after_r2scan": {"lattice_angstrom": [[9.228, 5.328, 0.0], [-9.228, 5.328, 0.0], [0.0, 0.0, 45.478]], "sites_fractional": [["Si", 0.0011, 0.5019, 0.6032], ["Si", 0.1702, 0.8359, 0.6026], ["Si", 0.0025, 0.0016, 0.6032], ["Si", 0.1668, 0.3359, 0.6028], ["Si", 0.3359, 0.6662, 0.6024], ["Si", 0.3353, 0.1674, 0.6017], ["Si", 0.4998, 0.499, 0.602], ["Si", 0.6644, 0.8322, 0.6013], ["Si", 0.5027, 0.9986, 0.6032], ["Si", 0.6665, 0.3359, 0.6018], ["Si", 0.8323, 0.6692, 0.6024], ["Si", 0.8373, 0.1711, 0.6034], ["C", 0.1693, 0.6687, 0.5894], ["C", 0.3375, 0.0018, 0.5888], ["C", 0.168, 0.1681, 0.5892], ["C", 0.3341, 0.4999, 0.5884], ["C", 0.5002, 0.834, 0.5883], ["C", 0.4996, 0.3337, 0.5879], ["C", 0.6653, 0.6663, 0.5883], ["C", 0.8341, 0.0011, 0.5895], ["C", 0.668, 0.1674, 0.5899], ["C", 0.834, 0.5028, 0.5892], ["C", 0.002, 0.8345, 0.5891], ["C", 0.0012, 0.3349, 0.5883], ["Si", 0.167, 0.6668, 0.5477], ["Si", 0.3344, 0.0003, 0.5473], ["Si", 0.1665, 0.1669, 0.5475], ["Si", 0.3331, 0.4997, 0.5472], ["Si", 0.4998, 0.8335, 0.5471], ["Si", 0.4996, 0.3334, 0.5469], ["Si", 0.6661, 0.6662, 0.5471], ["Si", 0.8337, 0.0005, 0.5476], ["Si", 0.6668, 0.1665, 0.5477], ["Si", 0.8336, 0.5007, 0.5475], ["Si", 0.0003, 0.8334, 0.5475], ["Si", 0.0002, 0.3334, 0.5473], ["C", 0.1667, 0.5, 0.5335], ["C", 0.3333, 0.8333, 0.5335], ["C", 0.1667, 1.0, 0.5335], ["C", 0.3333, 0.3333, 0.5335], ["C", 0.5, 0.6667, 0.5335], ["C", 0.5, 0.1667, 0.5335], ["C", 0.6667, 0.5, 0.5335], ["C", 0.8333, 0.8333, 0.5335], ["C", 0.6667, 1.0, 0.5335], ["C", 0.8333, 0.3333, 0.5335], ["C", 0.0, 0.6667, 0.5335], ["C", 0.0, 0.1667, 0.5335], ["Si", 0.1667, 0.5, 0.4919], ["Si", 0.3333, 0.8333, 0.4919], ["Si", 0.1667, 1.0, 0.4919], ["Si", 0.3333, 0.3333, 0.4919], ["Si", 0.5, 0.6667, 0.4919], ["Si", 0.5, 0.1667, 0.4919], ["Si", 0.6667, 0.5, 0.4919], ["Si", 0.8333, 0.8333, 0.4919], ["Si", 0.6667, 1.0, 0.4919], ["Si", 0.8333, 0.3333, 0.4919], ["Si", 0.0, 0.6667, 0.4919], ["Si", 0.0, 0.1667, 0.4919], ["C", 0.1667, 0.6667, 0.478], ["C", 0.3333, 0.0, 0.478], ["C", 0.1667, 0.1667, 0.478], ["C", 0.3333, 0.5, 0.478], ["C", 0.5, 0.8333, 0.478], ["C", 0.5, 0.3333, 0.478], ["C", 0.6667, 0.6667, 0.478], ["C", 0.8333, 0.0, 0.478], ["C", 0.6667, 0.1667, 0.478], ["C", 0.8333, 0.5, 0.478], ["C", 0.0, 0.8333, 0.478], ["C", 0.0, 0.3333, 0.478], ["Si", 0.1667, 0.6667, 0.4365], ["Si", 0.3333, 0.0, 0.4365], ["Si", 0.1667, 0.1667, 0.4365], ["Si", 0.3333, 0.5, 0.4365], ["Si", 0.5, 0.8333, 0.4365], ["Si", 0.5, 0.3333, 0.4365], ["Si", 0.6667, 0.6667, 0.4365], ["Si", 0.8333, 0.0, 0.4365], ["Si", 0.6667, 0.1667, 0.4365], ["Si", 0.8333, 0.5, 0.4365], ["Si", 0.0, 0.8333, 0.4365], ["Si", 0.0, 0.3333, 0.4365], ["C", 1.0, 0.5, 0.4228], ["C", 0.1667, 0.8333, 0.4228], ["C", 0.0, 0.0, 0.4228], ["C", 0.1667, 0.3333, 0.4228], ["C", 0.3333, 0.6667, 0.4228], ["C", 0.3333, 0.1667, 0.4228], ["C", 0.5, 0.5, 0.4228], ["C", 0.6667, 0.8333, 0.4228], ["C", 0.5, 1.0, 0.4228], ["C", 0.6667, 0.3333, 0.4228], ["C", 0.8333, 0.6667, 0.4228], ["C", 0.8333, 0.1667, 0.4228], ["Si", 1.0, 0.5, 0.3811], ["Si", 0.1667, 0.8333, 0.3811], ["Si", 0.0, 0.0, 0.3811], ["Si", 0.1667, 0.3333, 0.3811], ["Si", 0.3333, 0.6667, 0.3811], ["Si", 0.3333, 0.1667, 0.3811], ["Si", 0.5, 0.5, 0.3811], ["Si", 0.6667, 0.8333, 0.3811], ["Si", 0.5, 1.0, 0.3811], ["Si", 0.6667, 0.3333, 0.3811], ["Si", 0.8333, 0.6667, 0.3811], ["Si", 0.8333, 0.1667, 0.3811], ["C", 0.1667, 0.6667, 0.3673], ["C", 0.3333, 0.0, 0.3673], ["C", 0.1667, 0.1667, 0.3673], ["C", 0.3333, 0.5, 0.3673], ["C", 0.5, 0.8333, 0.3673], ["C", 0.5, 0.3333, 0.3673], ["C", 0.6667, 0.6667, 0.3673], ["C", 0.8333, 0.0, 0.3673], ["C", 0.6667, 0.1667, 0.3673], ["C", 0.8333, 0.5, 0.3673], ["C", 0.0, 0.8333, 0.3673], ["C", 0.0, 0.3333, 0.3673], ["H", 0.1667, 0.6667, 0.3437], ["H", 0.3333, 0.0, 0.3437], ["H", 0.1667, 0.1667, 0.3437], ["H", 0.3333, 0.5, 0.3437], ["H", 0.5, 0.8333, 0.3437], ["H", 0.5, 0.3333, 0.3437], ["H", 0.6667, 0.6667, 0.3437], ["H", 0.8333, 0.0, 0.3437], ["H", 0.6667, 0.1667, 0.3437], ["H", 0.8333, 0.5, 0.3437], ["H", 0.0, 0.8333, 0.3437], ["H", 0.0, 0.3333, 0.3437], ["Si", 0.9993, 0.4979, 0.0011], ["Si", 0.1669, 0.8339, 0.0008], ["Si", 0.9991, 0.9953, 0.9999], ["Si", 0.1662, 0.3307, 0.0011], ["Si", 0.3295, 0.6622, 0.0003], ["Si", 0.3322, 0.1638, 0.0006], ["Si", 0.5007, 0.5033, 0.9989], ["Si", 0.6644, 0.8333, 0.9996], ["Si", 0.498, 0.0017, 0.0003], ["Si", 0.6637, 0.3332, 0.999], ["Si", 0.83, 0.6641, 0.0], ["Si", 0.8304, 0.163, 0.0014], ["C", 0.1657, 0.6653, 0.0137], ["C", 0.3329, 0.9996, 0.015], ["C", 0.1654, 0.164, 0.0136], ["C", 0.3334, 0.4986, 0.014], ["C", 0.4964, 0.8325, 0.0131], ["C", 0.498, 0.3346, 0.013], ["C", 0.6657, 0.6672, 0.0138], ["C", 0.8326, 0.9976, 0.0134], ["C", 0.666, 0.1676, 0.0137], ["C", 0.8321, 0.498, 0.0131], ["C", 0.9972, 0.8292, 0.014], ["C", 0.9981, 0.3305, 0.0141], ["Si", 0.1668, 0.6667, 0.0554], ["Si", 0.3334, 0.9999, 0.0557], ["Si", 0.1665, 0.166, 0.0553], ["Si", 0.334, 0.4997, 0.0554], ["Si", 0.4989, 0.833, 0.0551], ["Si", 0.4995, 0.3339, 0.055], ["Si", 0.6664, 0.6667, 0.0552], ["Si", 0.8332, 0.999, 0.0552], ["Si", 0.6664, 0.1672, 0.0553], ["Si", 0.8329, 0.4994, 0.0551], ["Si", 0.9991, 0.8323, 0.0553], ["Si", 0.9994, 0.3326, 0.0556], ["C", 0.1667, 0.5, 0.0691], ["C", 0.3333, 0.8333, 0.0691], ["C", 0.1667, 1.0, 0.0691], ["C", 0.3333, 0.3333, 0.0691], ["C", 0.5, 0.6667, 0.0691], ["C", 0.5, 0.1667, 0.0691], ["C", 0.6667, 0.5, 0.0691], ["C", 0.8333, 0.8333, 0.0691], ["C", 0.6667, 1.0, 0.0691], ["C", 0.8333, 0.3333, 0.0691], ["C", 0.0, 0.6667, 0.0691], ["C", 0.0, 0.1667, 0.0691], ["Si", 0.1667, 0.5, 0.1107], ["Si", 0.3333, 0.8333, 0.1107], ["Si", 0.1667, 1.0, 0.1107], ["Si", 0.3333, 0.3333, 0.1107], ["Si", 0.5, 0.6667, 0.1107], ["Si", 0.5, 0.1667, 0.1107], ["Si", 0.6667, 0.5, 0.1107], ["Si", 0.8333, 0.8333, 0.1107], ["Si", 0.6667, 1.0, 0.1107], ["Si", 0.8333, 0.3333, 0.1107], ["Si", 0.0, 0.6667, 0.1107], ["Si", 0.0, 0.1667, 0.1107], ["C", 0.1667, 0.6667, 0.1246], ["C", 0.3333, 0.0, 0.1246], ["C", 0.1667, 0.1667, 0.1246], ["C", 0.3333, 0.5, 0.1246], ["C", 0.5, 0.8333, 0.1246], ["C", 0.5, 0.3333, 0.1246], ["C", 0.6667, 0.6667, 0.1246], ["C", 0.8333, 0.0, 0.1246], ["C", 0.6667, 0.1667, 0.1246], ["C", 0.8333, 0.5, 0.1246], ["C", 0.0, 0.8333, 0.1246], ["C", 0.0, 0.3333, 0.1246], ["Si", 0.1667, 0.6667, 0.1661], ["Si", 0.3333, 0.0, 0.1661], ["Si", 0.1667, 0.1667, 0.1661], ["Si", 0.3333, 0.5, 0.1661], ["Si", 0.5, 0.8333, 0.1661], ["Si", 0.5, 0.3333, 0.1661], ["Si", 0.6667, 0.6667, 0.1661], ["Si", 0.8333, 0.0, 0.1661], ["Si", 0.6667, 0.1667, 0.1661], ["Si", 0.8333, 0.5, 0.1661], ["Si", 0.0, 0.8333, 0.1661], ["Si", 0.0, 0.3333, 0.1661], ["C", 1.0, 0.5, 0.1798], ["C", 0.1667, 0.8333, 0.1798], ["C", 0.0, 0.0, 0.1798], ["C", 0.1667, 0.3333, 0.1798], ["C", 0.3333, 0.6667, 0.1798], ["C", 0.3333, 0.1667, 0.1798], ["C", 0.5, 0.5, 0.1798], ["C", 0.6667, 0.8333, 0.1798], ["C", 0.5, 1.0, 0.1798], ["C", 0.6667, 0.3333, 0.1798], ["C", 0.8333, 0.6667, 0.1798], ["C", 0.8333, 0.1667, 0.1798], ["Si", 1.0, 0.5, 0.2215], ["Si", 0.1667, 0.8333, 0.2215], ["Si", 0.0, 0.0, 0.2215], ["Si", 0.1667, 0.3333, 0.2215], ["Si", 0.3333, 0.6667, 0.2215], ["Si", 0.3333, 0.1667, 0.2215], ["Si", 0.5, 0.5, 0.2215], ["Si", 0.6667, 0.8333, 0.2215], ["Si", 0.5, 1.0, 0.2215], ["Si", 0.6667, 0.3333, 0.2215], ["Si", 0.8333, 0.6667, 0.2215], ["Si", 0.8333, 0.1667, 0.2215], ["C", 0.1667, 0.6667, 0.2353], ["C", 0.3333, 0.0, 0.2353], ["C", 0.1667, 0.1667, 0.2353], ["C", 0.3333, 0.5, 0.2353], ["C", 0.5, 0.8333, 0.2353], ["C", 0.5, 0.3333, 0.2353], ["C", 0.6667, 0.6667, 0.2353], ["C", 0.8333, 0.0, 0.2353], ["C", 0.6667, 0.1667, 0.2353], ["C", 0.8333, 0.5, 0.2353], ["C", 0.0, 0.8333, 0.2353], ["C", 0.0, 0.3333, 0.2353], ["H", 0.1667, 0.6667, 0.2589], ["H", 0.3333, 0.0, 0.2589], ["H", 0.1667, 0.1667, 0.2589], ["H", 0.3333, 0.5, 0.2589], ["H", 0.5, 0.8333, 0.2589], ["H", 0.5, 0.3333, 0.2589], ["H", 0.6667, 0.6667, 0.2589], ["H", 0.8333, 0.0, 0.2589], ["H", 0.6667, 0.1667, 0.2589], ["H", 0.8333, 0.5, 0.2589], ["H", 0.0, 0.8333, 0.2589], ["H", 0.0, 0.3333, 0.2589], ["O", 0.7682, 0.8845, 0.7448], ["O", 0.1725, 0.8458, 0.9656], ["Ta", 0.355, 0.609, 0.8813], ["Ta", 0.1382, 0.4662, 0.9389], ["Ta", 0.8471, 0.8469, 0.6623], ["Al", 0.0146, 0.6483, 0.9022], ["O", 0.7518, 0.9335, 0.6832], ["Ta", 0.0523, 0.2506, 0.7751], ["O", 0.5063, 0.4346, 0.8016], ["O", 0.5171, 0.9224, 0.8218], ["O", 0.1669, 0.9737, 0.8368], ["Ta", 0.9768, 0.3485, 0.6649], ["O", 0.5029, 0.0258, 0.9645], ["O", 0.4806, 0.3258, 0.9141], ["O", 0.0096, 0.6478, 0.8633], ["O", 0.9472, 0.1546, 0.7423], ["O", 0.4667, 0.7352, 0.9122], ["O", 0.828, 0.001, 0.8456], ["N", 0.1737, 0.4977, 0.6912], ["O", 0.166, 0.3414, 0.9652], ["Ta", 0.1587, 0.5747, 0.7275], ["O", 0.5133, 0.5302, 0.9617], ["O", 0.3468, 0.1033, 0.7861], ["N", 0.3477, 0.3445, 0.6843], ["O", 0.331, 0.0172, 0.9165], ["N", 0.2193, 0.7929, 0.7959], ["O", 0.3611, 0.8531, 0.6875], ["O", 0.2818, 0.4443, 0.9089], ["O", 0.223, 0.6015, 0.8539], ["O", 0.3384, 0.1656, 0.6385], ["Ta", 0.4182, 0.29, 0.7717], ["O", 0.3542, 0.6613, 0.6381], ["O", 0.5795, 0.9425, 0.7703], ["Al", 0.2963, 0.2846, 0.8995], ["O", 0.8091, 0.6426, 0.964], ["O", 0.6698, 0.4578, 0.6944], ["Al", 0.5022, 0.6862, 0.9466], ["O", 0.1642, 0.1373, 0.9186], ["O", 0.4928, 0.4862, 0.6386], ["N", 0.9055, 0.8012, 0.6983], ["O", 0.9157, 0.8471, 0.8656], ["O", 0.7887, 0.9711, 0.9057], ["O", 0.0345, 0.8128, 0.9137], ["Ta", 0.3305, 0.5052, 0.6671], ["O", 0.8492, 0.1844, 0.6395], ["O", 0.4016, 0.4852, 0.8578], ["Ta", 0.7318, 0.8065, 0.8812], ["O", 0.8832, 0.5123, 0.8173], ["O", 0.8208, 0.1494, 0.9649], ["O", 0.9829, 0.3055, 0.9181], ["O", 0.1906, 0.8568, 0.6383], ["O", 0.008, 0.9851, 0.9644], ["O", 0.3312, 0.7203, 0.7474], ["O", 0.7759, 0.5909, 0.747], ["O", 0.0683, 0.9019, 0.7562], ["O", 0.8349, 0.5185, 0.913], ["Ta", 0.7715, 0.4214, 0.7251], ["O", 0.822, 0.6879, 0.638], ["O", 0.5495, 0.3241, 0.7438], ["Ta", 0.3241, 0.983, 0.6676], ["O", 0.5528, 0.7469, 0.8598], ["O", 0.676, 0.664, 0.9095], ["Ta", 0.1576, 0.1726, 0.6692], ["O", 0.6478, 0.8287, 0.9641], ["Ta", 0.7305, 0.0563, 0.7415], ["Ta", 0.0517, 0.0544, 0.8447], ["O", 0.7482, 0.2487, 0.7456], ["Ta", 0.0249, 0.4737, 0.8378], ["Ta", 0.3897, 0.7906, 0.7863], ["O", 0.4996, 0.9816, 0.6403], ["O", 0.2462, 0.2853, 0.7624], ["Ta", 0.1446, 0.9711, 0.9372], ["O", 0.4886, 0.6821, 0.6867], ["N", 0.997, 0.4899, 0.64], ["Ta", 0.525, 0.3427, 0.6673], ["O", 0.8515, 0.3569, 0.6946], ["O", 0.3828, 0.6233, 0.8036], ["O", 0.6543, 0.16, 0.9142], ["O", 0.6578, 0.8269, 0.6377], ["O", 0.0239, 0.1918, 0.6889], ["N", 0.6461, 0.3398, 0.9611], ["N", 0.0066, 0.0051, 0.6416], ["Ta", 0.8847, 0.6692, 0.8363], ["O", 0.9239, 0.3372, 0.8628], ["O", 0.0169, 0.495, 0.9647], ["Ta", 0.4904, 0.1567, 0.9367], ["Ta", 0.7017, 0.9617, 0.8122], ["O", 0.0631, 0.3713, 0.8091], ["Ta", 0.8763, 0.7916, 0.7381], ["Ta", 0.1591, 0.9288, 0.7935], ["O", 0.1976, 0.0269, 0.6877], ["Ta", 0.5198, 0.5894, 0.8241], ["O", 0.8333, 0.1231, 0.7901], ["O", 0.1115, 0.4304, 0.7545], ["O", 0.3262, 0.6393, 0.9633], ["O", 0.6934, 0.612, 0.8478], ["O", 0.6667, 0.7712, 0.8054], ["O", 0.65, 0.3412, 0.6372], ["Ta", 0.8087, 0.1388, 0.9246], ["O", 0.9466, 0.8021, 0.8064], ["O", 0.0724, 0.1136, 0.8052], ["N", 0.1693, 0.3404, 0.6411], ["O", 0.4866, 0.1644, 0.6827], ["Ta", 0.6844, 0.503, 0.9359], ["O", 0.3334, 0.1495, 0.9644], ["O", 0.1837, 0.2113, 0.8658], ["Ta", 0.5544, 0.8695, 0.673], ["O", 0.157, 0.6087, 0.9103], ["O", 0.9857, 0.5752, 0.729], ["O", 0.6102, 0.0013, 0.7095]]}, "definitions": "The barrier for holes is the channel's valence edge less the insulator's, and that for electrons is the insulator's conduction edge less the channel's. By our own rule, the glass's valence edge passes over one filled level for every 20 anions, which in oxides usually puts it 0.2 to 0.7 eV under the highest, and with nitrogen can put it further. Its conduction edge passes over up to as many empty levels that are spread over fewer than ten atoms.", "run_times": ["r²SCAN and HSE06 on the channel's crystal (8 atoms): 8 s on 16 vCPUs (Intel Xeon).", "melt, quench and vibrations of the glass with PET-MAD, 6 runs (102 atoms): 1,990 to 2,367 s each on 4 vCPUs (AMD EPYC).", "r²SCAN relaxation of the glass in the DFT code, 6 runs (102 atoms): 331 to 698 s each on 16 vCPUs (Intel Xeon).", "levels of the glass in the DFT code, once with HSE06 and twice with dielectric-dependent PBE0, 6 runs (102 atoms): 320 to 874 s each on 16 vCPUs (Intel Xeon).", "melt and quench of the insulator on the channel with PET-MAD, 10 runs (278 atoms): 558 to 1,229 s each on 16 vCPUs (AMD EPYC, Intel Xeon).", "r²SCAN relaxation of the stack in the DFT code, 10 runs (374 atoms): 232 to 810 s each on 16 vCPUs (Intel Xeon)."]}